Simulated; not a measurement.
{"formula": "TiTa3C4", "space_group": "Pm-3m", "property": "surface energy and work function", "of": {"face": "(1 0 0)", "terminations": ["Ta2C2, with TiTaC2 at 2.22 Å beneath it as cut", "TiTaC2, with Ta2C2 at 2.22 Å beneath it as cut"]}, "method": {"name": "r²SCAN on a slab", "program": "dft", "known_error": "In our r²SCAN tests, work functions were 0.2 eV too low on average and up to 0.7 (37 faces of 16 crystals), and five elements' mean surface energies within 21% of measurement; compounds' are untested."}, "notes": ["The surface stress is rough: in our test on one face of a metal, it went from 0.8 to 1.9 N/m with the mesh and the thickness.", "The cut breaks 20.4 Ta–Ta (3.13 Å), 20.4 Ti–Ta (3.13 Å), 15.3 Ta–C (2.22 Å) and 5.1 Ti–C (2.22 Å) bonds per nm², for the two new faces together.", "The slab's two sides differ, so its energy and stress are their means, and any pair of numbers is in the order of the terminations.", "The slab is bare and stoichiometric. A learned potential (PET-OMat) chose its cut and starting positions, from which r²SCAN relaxed it, with its middle held. A reconstruction may have been missed, and no other thickness was tried.", "The values leave out spin–orbit coupling."], "values": {"mean_surface_energy_J_per_m2": 1.69, "work_function_eV": [3.53, 3.7], "mean_tensile_surface_stress_averaged_over_directions_N_per_m": 4.2, "outer_atoms_move_out_from_slab_middle_A": [{"Ta": -0.14, "C": 0.05}, {"Ti": -0.11, "Ta": -0.12, "C": 0.03}]}, "structure": {"cell": {"a": 4.433}, "sites": [["Ti", "1a", 0, 0, 0], ["Ta", "3c", 0, 0.5, 0.5], ["C", "1b", 0.5, 0.5, 0.5], ["C", "3d", 0.5, 0, 0]], "relaxed_in": "r²SCAN", "starting_structure": "a calculated one from the Alexandria database", "slab": {"atoms": 24, "thickness_A": 13.3, "surface_cell": {"a": 4.43, "b": 4.43, "gamma": 90.0}}}, "ground_state": {"method": "r²SCAN", "program": "dft", "energy_above_hull_meV_per_atom": 1, "magnetic_order": "none"}, "run_times": {"this_property": ["The learned potential PET-OMat, first guess at the structure, which DFT may not use (8 atoms): 8 s on 4 vCPUs (AMD EPYC).", "The learned potential PET-OMat, screening and relaxations of candidate slabs, 3 runs (at most 112 atoms): from 27 s (1 face) to 78 s (7 faces) on 16 vCPUs (AMD EPYC), summing to 2.5 min.", "r²SCAN relaxation in a fixed cell, 3 runs (cell with vacuum): from 11 s (24 atoms, 81 k-points, 5 steps) to 78 s (48 atoms, 36 k-points, 7 steps) on 16 vCPUs (AMD EPYC), summing to 2.2 min.", "r²SCAN single point, 3 runs (cell with vacuum): from 15 s (24 atoms, 169 k-points) to 69 s (32 atoms, 117 k-points) on 16 vCPUs, summing to 2.4 min.", "r²SCAN single point, 3 runs (8 atoms): from 17 s (2,535 k-points) to 38 s (2,457 k-points) on 4 vCPUs (AMD EPYC), summing to 86 s.", "Together these used 2.0 vCPU-hours.", "These runs were for 3 cuts of its faces together."]}}